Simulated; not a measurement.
{"material": "amorphous Si₀.₉Al₀.₁O₀.₄₃N₁.₀₁ on GaN", "family": "amorphous insulators on GaN and silicon carbide", "design": {"channel": "GaN", "host": "Si", "guest": "Al", "share": 0.1, "nitrogen": 0.7}, "what": "one periodic stack of amorphous Si₀.₉Al₀.₁O₀.₄₃N₁.₀₁ and GaN(0001), with two interfaces", "formula": "Al6Ga120H18N182O27Si51", "method": "Quenched from the melt with the learned potential PET-MAD, and partly relaxed in r²SCAN with the channel's inner planes held. The barriers use this stack's line-up, HSE06 edges for the channel, and dielectric-dependent PBE0 edges for the vibrating glass. The channel is two mirrored halves, whose backs are capped with hydrogen and face each other across a gap.", "check_against_measurements": {"summary": "Barriers for holes were compared with 18 photoemission values from three groups, mostly of simple oxides on GaN. A change of insulator within one group's values was 0.63 eV off, against 1.03 eV for predicting no change, but among the metal oxides alone it was hardly better than predicting no change. Barriers for electrons failed the same check (1.6 eV off, no better than no change), and oxynitrides, the interface's own dipole and the other properties are unchecked.", "properties": {"barrier for holes": {"bar": "missed, with an error in a change of 0.63 eV, where 0.5 was allowed and predicting no change gives 1.03", "least_change_taken_as_resolved": "0.65 eV"}}, "failed": {"barrier for electrons": "an error in a change of 1.63 eV, against a bar of 0.50 and 1.60 for predicting no change"}}, "known_limit": "Against 12 measured cases on GaN and SiC, ten of this method's conduction edges were within about 0.8 eV, as often high as low. MgO's was about 3 eV too low, and that of an oxide of Al and Ti 1.5 eV too high. So a change in the barrier for electrons between insulators was no better than predicting none.", "caveats": ["By our own rule, a cell is partly crystallised if its cations' strongest Bragg peak is over half a perfect crystal's. Glassy ones have 0.15 to 0.4 of it, and some lie between.", "The hybrid's gaps of these glasses can miss those of real films by about 2 eV either way. Silica's is 9.9 eV against a measured 8.9 (Afanas'ev and Stesmans, 2000), and MgO's barriers on GaN are 2.3 eV for holes and 0.1 for electrons, against a measured 1.2 and 2.8 (Supardan and colleagues, 2019)."], "against_photoemission": "This very pair wasn't compared. In the check's Si₃N₄ on GaN, the barrier for holes is 0.53 eV above one group's measured value. Nitrogen moves the valence edge, and this design may miss by another amount.", "quench_ps": 13.8, "partly_crystallised": false, "strongest_bragg_peak_of_the_cations": 0.176, "barriers_ev": {"electrons": 2.816, "holes": -0.441}, "r2scan_gap_at_one_k_point_ev": 0.495, "largest_force_left_ev_angstrom": 0.101, "structure_from_learned_potential": {"lattice_angstrom": [[9.567, 5.524, 0.0], [-9.567, 5.524, 0.0], [0.0, 0.0, 47.469]], "sites_fractional": [["Ga", 0.9937, 0.4999, 0.5897], ["Ga", 0.1595, 0.8346, 0.5854], ["Ga", 0.9945, 0.0011, 0.589], ["Ga", 0.1621, 0.3356, 0.5911], ["Ga", 0.326, 0.6677, 0.5904], ["Ga", 0.3255, 0.1697, 0.5927], ["Ga", 0.489, 0.5024, 0.5942], ["Ga", 0.6567, 0.8348, 0.5925], ["Ga", 0.4902, 0.9965, 0.5904], ["Ga", 0.6612, 0.3253, 0.5929], ["Ga", 0.8219, 0.6674, 0.5894], ["Ga", 0.8306, 0.169, 0.5898], ["N", 0.1608, 0.6664, 0.5759], ["N", 0.3267, 0.0044, 0.5766], ["N", 0.1639, 0.1695, 0.5769], ["N", 0.3275, 0.5016, 0.5778], ["N", 0.4951, 0.8335, 0.5772], ["N", 0.4976, 0.3376, 0.5801], ["N", 0.6543, 0.6677, 0.5791], ["N", 0.8226, 0.9962, 0.5776], ["N", 0.6598, 0.1618, 0.5771], ["N", 0.8223, 0.4966, 0.5778], ["N", 0.9919, 0.8337, 0.5758], ["N", 0.9978, 0.3367, 0.5766], ["Ga", 0.1663, 0.6656, 0.5353], ["Ga", 0.3336, 0.002, 0.5357], ["Ga", 0.1675, 0.1675, 0.5362], ["Ga", 0.3328, 0.4998, 0.5366], ["Ga", 0.5, 0.8337, 0.5362], ["Ga", 0.5002, 0.3344, 0.5377], ["Ga", 0.6639, 0.6666, 0.5368], ["Ga", 0.8311, 0.9991, 0.5363], ["Ga", 0.666, 0.1664, 0.5362], ["Ga", 0.8314, 0.4986, 0.5365], ["Ga", 0.9986, 0.8337, 0.5351], ["Ga", 0.0005, 0.334, 0.5359], ["N", 0.0, 0.5, 0.5229], ["N", 0.1667, 0.8333, 0.5229], ["N", 0.0, 0.0, 0.5229], ["N", 0.1667, 0.3333, 0.5229], ["N", 0.3333, 0.6667, 0.5229], ["N", 0.3333, 0.1667, 0.5229], ["N", 0.5, 0.5, 0.5229], ["N", 0.6667, 0.8333, 0.5229], ["N", 0.5, 0.0, 0.5229], ["N", 0.6667, 0.3333, 0.5229], ["N", 0.8333, 0.6667, 0.5229], ["N", 0.8333, 0.1667, 0.5229], ["Ga", 0.0, 0.5, 0.4816], ["Ga", 0.1667, 0.8333, 0.4816], ["Ga", 0.0, 0.0, 0.4816], ["Ga", 0.1667, 0.3333, 0.4816], ["Ga", 0.3333, 0.6667, 0.4816], ["Ga", 0.3333, 0.1667, 0.4816], ["Ga", 0.5, 0.5, 0.4816], ["Ga", 0.6667, 0.8333, 0.4816], ["Ga", 0.5, 0.0, 0.4816], ["Ga", 0.6667, 0.3333, 0.4816], ["Ga", 0.8333, 0.6667, 0.4816], ["Ga", 0.8333, 0.1667, 0.4816], ["N", 0.1667, 0.6667, 0.4682], ["N", 0.3333, 1.0, 0.4682], ["N", 0.1667, 0.1667, 0.4682], ["N", 0.3333, 0.5, 0.4682], ["N", 0.5, 0.8333, 0.4682], ["N", 0.5, 0.3333, 0.4682], ["N", 0.6667, 0.6667, 0.4682], ["N", 0.8333, 1.0, 0.4682], ["N", 0.6667, 0.1667, 0.4682], ["N", 0.8333, 0.5, 0.4682], ["N", 0.0, 0.8333, 0.4682], ["N", 1.0, 0.3333, 0.4682], ["Ga", 0.1667, 0.6667, 0.4269], ["Ga", 0.3333, 1.0, 0.4269], ["Ga", 0.1667, 0.1667, 0.4269], ["Ga", 0.3333, 0.5, 0.4269], ["Ga", 0.5, 0.8333, 0.4269], ["Ga", 0.5, 0.3333, 0.4269], ["Ga", 0.6667, 0.6667, 0.4269], ["Ga", 0.8333, 1.0, 0.4269], ["Ga", 0.6667, 0.1667, 0.4269], ["Ga", 0.8333, 0.5, 0.4269], ["Ga", 0.0, 0.8333, 0.4269], ["Ga", 1.0, 0.3333, 0.4269], ["N", 0.0, 0.5, 0.4135], ["N", 0.1667, 0.8333, 0.4135], ["N", 0.0, 0.0, 0.4135], ["N", 0.1667, 0.3333, 0.4135], ["N", 0.3333, 0.6667, 0.4135], ["N", 0.3333, 0.1667, 0.4135], ["N", 0.5, 0.5, 0.4135], ["N", 0.6667, 0.8333, 0.4135], ["N", 0.5, 0.0, 0.4135], ["N", 0.6667, 0.3333, 0.4135], ["N", 0.8333, 0.6667, 0.4135], ["N", 0.8333, 0.1667, 0.4135], ["Ga", 0.0, 0.5, 0.3722], ["Ga", 0.1667, 0.8333, 0.3722], ["Ga", 0.0, 0.0, 0.3722], ["Ga", 0.1667, 0.3333, 0.3722], ["Ga", 0.3333, 0.6667, 0.3722], ["Ga", 0.3333, 0.1667, 0.3722], ["Ga", 0.5, 0.5, 0.3722], ["Ga", 0.6667, 0.8333, 0.3722], ["Ga", 0.5, 0.0, 0.3722], ["Ga", 0.6667, 0.3333, 0.3722], ["Ga", 0.8333, 0.6667, 0.3722], ["Ga", 0.8333, 0.1667, 0.3722], ["N", 0.1667, 0.6667, 0.3587], ["N", 0.3333, 1.0, 0.3587], ["N", 0.1667, 0.1667, 0.3587], ["N", 0.3333, 0.5, 0.3587], ["N", 0.5, 0.8333, 0.3587], ["N", 0.5, 0.3333, 0.3587], ["N", 0.6667, 0.6667, 0.3587], ["N", 0.8333, 1.0, 0.3587], ["N", 0.6667, 0.1667, 0.3587], ["N", 0.8333, 0.5, 0.3587], ["N", 0.0, 0.8333, 0.3587], ["N", 1.0, 0.3333, 0.3587], ["H", 0.3333, 1.0, 0.3372], ["H", 0.1667, 0.1667, 0.3372], ["H", 0.3333, 0.5, 0.3372], ["H", 0.5, 0.8333, 0.3372], ["H", 0.6667, 0.6667, 0.3372], ["H", 0.6667, 0.1667, 0.3372], ["H", 0.8333, 0.5, 0.3372], ["H", 0.0, 0.8333, 0.3372], ["H", 1.0, 0.3333, 0.3372], ["Ga", 0.0026, 0.4998, 0.0016], ["Ga", 0.1765, 0.8406, 0.9999], ["Ga", 0.9963, 0.9886, 0.0003], ["Ga", 0.1765, 0.3348, 0.0025], ["Ga", 0.3371, 0.6604, 0.9952], ["Ga", 0.3361, 0.1682, 0.001], ["Ga", 0.5158, 0.5001, 0.0006], ["Ga", 0.67, 0.8403, 0.9994], ["Ga", 0.5013, 0.9976, 0.0004], ["Ga", 0.6726, 0.3309, 0.0075], ["Ga", 0.8476, 0.6714, 0.9994], ["Ga", 0.8472, 0.166, 0.9973], ["N", 0.1743, 0.6675, 0.0111], ["N", 0.3419, 0.0062, 0.0149], ["N", 0.1658, 0.1613, 0.0129], ["N", 0.3448, 0.4999, 0.0131], ["N", 0.499, 0.8287, 0.0128], ["N", 0.505, 0.3306, 0.015], ["N", 0.6788, 0.6752, 0.0123], ["N", 0.8351, 0.0, 0.014], ["N", 0.6774, 0.1646, 0.0118], ["N", 0.836, 0.4998, 0.0146], ["N", 0.0093, 0.8333, 0.0158], ["N", 0.0073, 0.3322, 0.0138], ["Ga", 0.1692, 0.6679, 0.0537], ["Ga", 0.3338, 0.0004, 0.0552], ["Ga", 0.1658, 0.1649, 0.0547], ["Ga", 0.3351, 0.5014, 0.0544], ["Ga", 0.4994, 0.8315, 0.0541], ["Ga", 0.4989, 0.333, 0.0561], ["Ga", 0.6692, 0.6691, 0.0541], ["Ga", 0.8334, 0.9997, 0.0547], ["Ga", 0.6682, 0.1639, 0.0549], ["Ga", 0.8352, 0.5023, 0.0559], ["Ga", 0.0014, 0.8336, 0.0554], ["Ga", 0.0002, 0.3321, 0.0549], ["N", 0.0, 0.5, 0.0682], ["N", 0.1667, 0.8333, 0.0682], ["N", 0.0, 0.0, 0.0682], ["N", 0.1667, 0.3333, 0.0682], ["N", 0.3333, 0.6667, 0.0682], ["N", 0.3333, 0.1667, 0.0682], ["N", 0.5, 0.5, 0.0682], ["N", 0.6667, 0.8333, 0.0682], ["N", 0.5, 0.0, 0.0682], ["N", 0.6667, 0.3333, 0.0682], ["N", 0.8333, 0.6667, 0.0682], ["N", 0.8333, 0.1667, 0.0682], ["Ga", 0.0, 0.5, 0.1094], ["Ga", 0.1667, 0.8333, 0.1094], ["Ga", 0.0, 0.0, 0.1094], ["Ga", 0.1667, 0.3333, 0.1094], ["Ga", 0.3333, 0.6667, 0.1094], ["Ga", 0.3333, 0.1667, 0.1094], ["Ga", 0.5, 0.5, 0.1094], ["Ga", 0.6667, 0.8333, 0.1094], ["Ga", 0.5, 0.0, 0.1094], ["Ga", 0.6667, 0.3333, 0.1094], ["Ga", 0.8333, 0.6667, 0.1094], ["Ga", 0.8333, 0.1667, 0.1094], ["N", 0.1667, 0.6667, 0.1229], ["N", 0.3333, 1.0, 0.1229], ["N", 0.1667, 0.1667, 0.1229], ["N", 0.3333, 0.5, 0.1229], ["N", 0.5, 0.8333, 0.1229], ["N", 0.5, 0.3333, 0.1229], ["N", 0.6667, 0.6667, 0.1229], ["N", 0.8333, 1.0, 0.1229], ["N", 0.6667, 0.1667, 0.1229], ["N", 0.8333, 0.5, 0.1229], ["N", 0.0, 0.8333, 0.1229], ["N", 1.0, 0.3333, 0.1229], ["Ga", 0.1667, 0.6667, 0.1641], ["Ga", 0.3333, 1.0, 0.1641], ["Ga", 0.1667, 0.1667, 0.1641], ["Ga", 0.3333, 0.5, 0.1641], ["Ga", 0.5, 0.8333, 0.1641], ["Ga", 0.5, 0.3333, 0.1641], ["Ga", 0.6667, 0.6667, 0.1641], ["Ga", 0.8333, 1.0, 0.1641], ["Ga", 0.6667, 0.1667, 0.1641], ["Ga", 0.8333, 0.5, 0.1641], ["Ga", 0.0, 0.8333, 0.1641], ["Ga", 1.0, 0.3333, 0.1641], ["N", 0.0, 0.5, 0.1776], ["N", 0.1667, 0.8333, 0.1776], ["N", 0.0, 0.0, 0.1776], ["N", 0.1667, 0.3333, 0.1776], ["N", 0.3333, 0.6667, 0.1776], ["N", 0.3333, 0.1667, 0.1776], ["N", 0.5, 0.5, 0.1776], ["N", 0.6667, 0.8333, 0.1776], ["N", 0.5, 0.0, 0.1776], ["N", 0.6667, 0.3333, 0.1776], ["N", 0.8333, 0.6667, 0.1776], ["N", 0.8333, 0.1667, 0.1776], ["Ga", 0.0, 0.5, 0.2189], ["Ga", 0.1667, 0.8333, 0.2189], ["Ga", 0.0, 0.0, 0.2189], ["Ga", 0.1667, 0.3333, 0.2189], ["Ga", 0.3333, 0.6667, 0.2189], ["Ga", 0.3333, 0.1667, 0.2189], ["Ga", 0.5, 0.5, 0.2189], ["Ga", 0.6667, 0.8333, 0.2189], ["Ga", 0.5, 0.0, 0.2189], ["Ga", 0.6667, 0.3333, 0.2189], ["Ga", 0.8333, 0.6667, 0.2189], ["Ga", 0.8333, 0.1667, 0.2189], ["N", 0.1667, 0.6667, 0.2323], ["N", 0.3333, 1.0, 0.2323], ["N", 0.1667, 0.1667, 0.2323], ["N", 0.3333, 0.5, 0.2323], ["N", 0.5, 0.8333, 0.2323], ["N", 0.5, 0.3333, 0.2323], ["N", 0.6667, 0.6667, 0.2323], ["N", 0.8333, 1.0, 0.2323], ["N", 0.6667, 0.1667, 0.2323], ["N", 0.8333, 0.5, 0.2323], ["N", 0.0, 0.8333, 0.2323], ["N", 1.0, 0.3333, 0.2323], ["H", 0.3333, 1.0, 0.2538], ["H", 0.1667, 0.1667, 0.2538], ["H", 0.3333, 0.5, 0.2538], ["H", 0.5, 0.8333, 0.2538], ["H", 0.6667, 0.6667, 0.2538], ["H", 0.6667, 0.1667, 0.2538], ["H", 0.8333, 0.5, 0.2538], ["H", 0.0, 0.8333, 0.2538], ["H", 1.0, 0.3333, 0.2538], ["N", 0.7755, 0.6691, 0.8219], ["N", 0.4314, 0.8106, 0.9135], ["Si", 0.431, 0.491, 0.8934], ["Si", 0.664, 0.1632, 0.7843], ["N", 0.5413, 0.5405, 0.8655], ["Al", 0.423, 0.6617, 0.7301], ["O", 0.9588, 0.4276, 0.9658], ["Si", 0.668, 0.9033, 0.6689], ["N", 0.4525, 0.9179, 0.8529], ["O", 0.6473, 0.2074, 0.7191], ["Si", 0.2784, 0.1894, 0.754], ["N", 0.8546, 0.6987, 0.628], ["Si", 0.5585, 0.865, 0.8401], ["O", 0.9935, 0.0315, 0.6264], ["N", 0.6953, 0.2431, 0.8178], ["N", 0.2569, 0.8215, 0.6747], ["N", 0.0415, 0.9914, 0.8696], ["Si", 0.6413, 0.8723, 0.7772], ["N", 0.5665, 0.5068, 0.9622], ["N", 0.4011, 0.3575, 0.9168], ["N", 0.9547, 0.27, 0.8113], ["N", 0.7606, 0.4548, 0.8556], ["N", 0.3608, 0.6307, 0.9565], ["N", 0.4569, 0.512, 0.6361], ["Si", 0.0122, 0.0959, 0.8916], ["Si", 0.516, 0.3616, 0.9423], ["Al", 0.3195, 0.2165, 0.8169], ["Si", 0.9462, 0.524, 0.8499], ["Si", 0.7712, 0.8138, 0.8095], ["Al", 0.9417, 0.9064, 0.7578], ["O", 0.6086, 0.8139, 0.6373], ["Si", 0.0728, 0.0404, 0.8338], ["Si", 0.0564, 0.2925, 0.8401], ["Si", 0.9989, 0.1683, 0.64], ["N", 0.1958, 0.0141, 0.8164], ["Si", 0.8958, 0.1062, 0.7961], ["N", 0.1913, 0.257, 0.734], ["Si", 0.8157, 0.4903, 0.6863], ["Si", 0.2632, 0.2545, 0.9377], ["Si", 0.1658, 0.9153, 0.7865], ["N", 0.9554, 0.6809, 0.6739], ["N", 0.8709, 0.9558, 0.9093], ["N", 0.9554, 0.9909, 0.7229], ["N", 0.5034, 0.8157, 0.7556], ["N", 0.1527, 0.3162, 0.6314], ["Si", 0.1572, 0.7108, 0.7434], ["Si", 0.3464, 0.0281, 0.9484], ["O", 0.4801, 0.2837, 0.8335], ["O", 0.0286, 0.668, 0.8688], ["N", 0.802, 0.8497, 0.6745], ["Si", 0.9308, 0.8531, 0.891], ["Si", 0.4189, 0.9152, 0.7559], ["N", 0.6204, 0.0546, 0.9106], ["Al", 0.5171, 0.3989, 0.6561], ["Si", 0.7635, 0.2239, 0.6507], ["Si", 0.479, 0.1339, 0.6426], ["N", 0.6427, 0.2605, 0.6329], ["O", 0.5042, 0.0663, 0.7735], ["O", 0.3081, 0.5387, 0.6716], ["N", 0.4755, 0.997, 0.9614], ["Al", 0.5367, 0.653, 0.9493], ["O", 0.8939, 0.518, 0.9144], ["Si", 0.7827, 0.2073, 0.7034], ["Si", 0.4364, 0.6711, 0.6522], ["N", 0.6061, 0.8059, 0.8125], ["Si", 0.0322, 0.2447, 0.9423], ["O", 0.5776, 0.2104, 0.875], ["N", 0.7089, 0.077, 0.6751], ["N", 0.2518, 0.8318, 0.7704], ["O", 0.0265, 0.5629, 0.7536], ["Si", 0.9861, 0.6698, 0.6371], ["Si", 0.2995, 0.8237, 0.6401], ["Si", 0.3048, 0.6478, 0.9233], ["N", 0.2795, 0.5091, 0.8977], ["N", 0.2756, 0.6896, 0.7234], ["N", 0.1418, 0.6346, 0.9229], ["N", 0.4168, 0.9682, 0.7214], ["N", 0.0515, 0.4495, 0.8569], ["N", 0.3616, 0.2002, 0.9592], ["Si", 0.008, 0.1616, 0.7343], ["N", 0.6549, 0.8608, 0.9548], ["Si", 0.4809, 0.1426, 0.7129], ["Al", 0.6453, 0.7243, 0.8835], ["N", 0.8839, 0.1326, 0.9581], ["Si", 0.5547, 0.1648, 0.9071], ["Si", 0.711, 0.5799, 0.8546], ["N", 0.7983, 0.7098, 0.8786], ["Si", 0.8788, 0.6415, 0.7976], ["O", 0.1449, 0.8034, 0.6267], ["N", 0.9371, 0.9137, 0.9632], ["O", 0.5422, 0.6345, 0.9132], ["Si", 0.7992, 0.6986, 0.6616], ["Si", 0.2823, 0.1358, 0.6679], ["Si", 0.9932, 0.4906, 0.9352], ["N", 0.8641, 0.1917, 0.6288], ["O", 0.1767, 0.0219, 0.7595], ["N", 0.3265, 0.3112, 0.6776], ["N", 0.9085, 0.2231, 0.7236], ["N", 0.3273, 0.694, 0.6297], ["N", 0.3568, 0.1861, 0.6334], ["O", 0.8176, 0.493, 0.72], ["N", 0.0229, 0.2354, 0.8753], ["O", 0.7884, 0.5485, 0.7708], ["Si", 0.1061, 0.4047, 0.8872], ["Si", 0.1144, 0.8245, 0.6886], ["O", 0.9907, 0.1093, 0.7691], ["Si", 0.2872, 0.4082, 0.6526], ["N", 0.1086, 0.1734, 0.9216], ["O", 0.3481, 0.2708, 0.7822], ["O", 0.6116, 0.2987, 0.9301], ["N", 0.7291, 0.0511, 0.7842], ["Si", 0.0296, 0.6703, 0.9029], ["N", 0.1636, 0.2252, 0.8318], ["O", 0.4279, 0.5104, 0.7228], ["O", 0.9828, 0.5299, 0.6281], ["O", 0.1836, 0.3213, 0.9611], ["O", 0.9996, 0.1361, 0.6738], ["N", 0.8248, 0.3444, 0.6778], ["O", 0.9399, 0.6745, 0.9661], ["N", 0.4402, 0.1432, 0.6777], ["N", 0.0218, 0.8105, 0.9146], ["O", 0.0201, 0.3628, 0.9207], ["N", 0.6397, 0.8692, 0.8705], ["Si", 0.6206, 0.2906, 0.8443], ["N", 0.4051, 0.234, 0.7276], ["O", 0.3837, 0.0678, 0.9151], ["O", 0.0963, 0.7876, 0.7217], ["Si", 0.3419, 0.3454, 0.7145], ["N", 0.1905, 0.9077, 0.9619], ["N", 0.7636, 0.8241, 0.773], ["N", 0.4383, 0.9765, 0.6297], ["Si", 0.0207, 0.8284, 0.9505], ["Si", 0.3692, 0.8244, 0.6999], ["Si", 0.5259, 0.9173, 0.8851], ["Si", 0.967, 0.9866, 0.6879], ["Si", 0.8544, 0.4726, 0.7519], ["N", 0.1258, 0.9838, 0.6789], ["N", 0.9429, 0.5355, 0.8135], ["N", 0.6883, 0.5232, 0.6723], ["N", 0.9929, 0.7991, 0.7827], ["Si", 0.8367, 0.9634, 0.9448], ["N", 0.9056, 0.9847, 0.8189], ["Si", 0.5459, 0.9312, 0.9379], ["N", 0.7996, 0.3201, 0.7701], ["N", 0.4989, 0.7892, 0.6841], ["Si", 0.8636, 0.3594, 0.8042]]}, "structure_after_r2scan": {"lattice_angstrom": [[9.567, 5.524, 0.0], [-9.567, 5.524, 0.0], [0.0, 0.0, 47.469]], "sites_fractional": [["Ga", 0.9952, 0.4993, 0.5896], ["Ga", 0.161, 0.8339, 0.5861], ["Ga", 0.9958, 0.9998, 0.5888], ["Ga", 0.1631, 0.3341, 0.5915], ["Ga", 0.3279, 0.6671, 0.5904], ["Ga", 0.3272, 0.1692, 0.5933], ["Ga", 0.4905, 0.5022, 0.5947], ["Ga", 0.6594, 0.8358, 0.5936], ["Ga", 0.4917, 0.9951, 0.5906], ["Ga", 0.6631, 0.3238, 0.5934], ["Ga", 0.8233, 0.6663, 0.5898], ["Ga", 0.8321, 0.1674, 0.59], ["N", 0.1624, 0.6662, 0.5759], ["N", 0.3277, 0.0039, 0.5768], ["N", 0.1658, 0.1688, 0.5769], ["N", 0.3288, 0.5002, 0.578], ["N", 0.4971, 0.8331, 0.5772], ["N", 0.4992, 0.3371, 0.5803], ["N", 0.6558, 0.6674, 0.5793], ["N", 0.8248, 0.9958, 0.5773], ["N", 0.6614, 0.1608, 0.5771], ["N", 0.8235, 0.4955, 0.5778], ["N", 0.9936, 0.8324, 0.5759], ["N", 0.9994, 0.3362, 0.5766], ["Ga", 0.1664, 0.6657, 0.5355], ["Ga", 0.3336, 0.002, 0.536], ["Ga", 0.1678, 0.1676, 0.5364], ["Ga", 0.3329, 0.4996, 0.5369], ["Ga", 0.5006, 0.8339, 0.5365], ["Ga", 0.5004, 0.3344, 0.538], ["Ga", 0.6639, 0.6668, 0.5373], ["Ga", 0.8309, 0.9988, 0.5365], ["Ga", 0.6661, 0.1662, 0.5364], ["Ga", 0.8313, 0.4985, 0.5367], ["Ga", 0.9989, 0.8335, 0.5354], ["Ga", 0.0007, 0.3339, 0.5361], ["N", 0.0, 0.5, 0.5229], ["N", 0.1667, 0.8333, 0.5229], ["N", 0.0, 0.0, 0.5229], ["N", 0.1667, 0.3333, 0.5229], ["N", 0.3333, 0.6667, 0.5229], ["N", 0.3333, 0.1667, 0.5229], ["N", 0.5, 0.5, 0.5229], ["N", 0.6667, 0.8333, 0.5229], ["N", 0.5, 0.0, 0.5229], ["N", 0.6667, 0.3333, 0.5229], ["N", 0.8333, 0.6667, 0.5229], ["N", 0.8333, 0.1667, 0.5229], ["Ga", 0.0, 0.5, 0.4816], ["Ga", 0.1667, 0.8333, 0.4816], ["Ga", 0.0, 0.0, 0.4816], ["Ga", 0.1667, 0.3333, 0.4816], ["Ga", 0.3333, 0.6667, 0.4816], ["Ga", 0.3333, 0.1667, 0.4816], ["Ga", 0.5, 0.5, 0.4816], ["Ga", 0.6667, 0.8333, 0.4816], ["Ga", 0.5, 0.0, 0.4816], ["Ga", 0.6667, 0.3333, 0.4816], ["Ga", 0.8333, 0.6667, 0.4816], ["Ga", 0.8333, 0.1667, 0.4816], ["N", 0.1667, 0.6667, 0.4682], ["N", 0.3333, 1.0, 0.4682], ["N", 0.1667, 0.1667, 0.4682], ["N", 0.3333, 0.5, 0.4682], ["N", 0.5, 0.8333, 0.4682], ["N", 0.5, 0.3333, 0.4682], ["N", 0.6667, 0.6667, 0.4682], ["N", 0.8333, 1.0, 0.4682], ["N", 0.6667, 0.1667, 0.4682], ["N", 0.8333, 0.5, 0.4682], ["N", 0.0, 0.8333, 0.4682], ["N", 1.0, 0.3333, 0.4682], ["Ga", 0.1667, 0.6667, 0.4269], ["Ga", 0.3333, 1.0, 0.4269], ["Ga", 0.1667, 0.1667, 0.4269], ["Ga", 0.3333, 0.5, 0.4269], ["Ga", 0.5, 0.8333, 0.4269], ["Ga", 0.5, 0.3333, 0.4269], ["Ga", 0.6667, 0.6667, 0.4269], ["Ga", 0.8333, 1.0, 0.4269], ["Ga", 0.6667, 0.1667, 0.4269], ["Ga", 0.8333, 0.5, 0.4269], ["Ga", 0.0, 0.8333, 0.4269], ["Ga", 1.0, 0.3333, 0.4269], ["N", 0.0, 0.5, 0.4135], ["N", 0.1667, 0.8333, 0.4135], ["N", 0.0, 0.0, 0.4135], ["N", 0.1667, 0.3333, 0.4135], ["N", 0.3333, 0.6667, 0.4135], ["N", 0.3333, 0.1667, 0.4135], ["N", 0.5, 0.5, 0.4135], ["N", 0.6667, 0.8333, 0.4135], ["N", 0.5, 0.0, 0.4135], ["N", 0.6667, 0.3333, 0.4135], ["N", 0.8333, 0.6667, 0.4135], ["N", 0.8333, 0.1667, 0.4135], ["Ga", 0.0, 0.5, 0.3722], ["Ga", 0.1667, 0.8333, 0.3722], ["Ga", 0.0, 0.0, 0.3722], ["Ga", 0.1667, 0.3333, 0.3722], ["Ga", 0.3333, 0.6667, 0.3722], ["Ga", 0.3333, 0.1667, 0.3722], ["Ga", 0.5, 0.5, 0.3722], ["Ga", 0.6667, 0.8333, 0.3722], ["Ga", 0.5, 0.0, 0.3722], ["Ga", 0.6667, 0.3333, 0.3722], ["Ga", 0.8333, 0.6667, 0.3722], ["Ga", 0.8333, 0.1667, 0.3722], ["N", 0.1667, 0.6667, 0.3587], ["N", 0.3333, 1.0, 0.3587], ["N", 0.1667, 0.1667, 0.3587], ["N", 0.3333, 0.5, 0.3587], ["N", 0.5, 0.8333, 0.3587], ["N", 0.5, 0.3333, 0.3587], ["N", 0.6667, 0.6667, 0.3587], ["N", 0.8333, 1.0, 0.3587], ["N", 0.6667, 0.1667, 0.3587], ["N", 0.8333, 0.5, 0.3587], ["N", 0.0, 0.8333, 0.3587], ["N", 1.0, 0.3333, 0.3587], ["H", 0.3333, 1.0, 0.3372], ["H", 0.1667, 0.1667, 0.3372], ["H", 0.3333, 0.5, 0.3372], ["H", 0.5, 0.8333, 0.3372], ["H", 0.6667, 0.6667, 0.3372], ["H", 0.6667, 0.1667, 0.3372], ["H", 0.8333, 0.5, 0.3372], ["H", 0.0, 0.8333, 0.3372], ["H", 1.0, 0.3333, 0.3372], ["Ga", 0.0011, 0.5006, 0.0013], ["Ga", 0.1743, 0.8413, 0.9996], ["Ga", 0.9939, 0.9881, 0.0002], ["Ga", 0.1749, 0.3354, 0.0026], ["Ga", 0.3358, 0.6607, 0.9951], ["Ga", 0.3348, 0.1687, 0.0009], ["Ga", 0.5146, 0.5003, 0.0004], ["Ga", 0.6688, 0.8417, 0.9989], ["Ga", 0.499, 0.9975, 0.0003], ["Ga", 0.6717, 0.3316, 0.0068], ["Ga", 0.8457, 0.6718, 0.9993], ["Ga", 0.8463, 0.1666, 0.9971], ["N", 0.1729, 0.6682, 0.0112], ["N", 0.34, 0.0066, 0.015], ["N", 0.1645, 0.1618, 0.013], ["N", 0.3438, 0.5003, 0.0133], ["N", 0.4981, 0.8295, 0.0128], ["N", 0.5041, 0.331, 0.015], ["N", 0.6775, 0.676, 0.0124], ["N", 0.8339, 0.0006, 0.0141], ["N", 0.676, 0.1651, 0.0119], ["N", 0.8348, 0.5002, 0.0146], ["N", 0.0078, 0.8337, 0.0158], ["N", 0.0061, 0.3331, 0.0139], ["Ga", 0.169, 0.6681, 0.0535], ["Ga", 0.3336, 0.0005, 0.0551], ["Ga", 0.1654, 0.1648, 0.0546], ["Ga", 0.3351, 0.5014, 0.0543], ["Ga", 0.4993, 0.8316, 0.0539], ["Ga", 0.499, 0.3331, 0.0559], ["Ga", 0.6692, 0.6695, 0.0539], ["Ga", 0.833, 0.9996, 0.0546], ["Ga", 0.6681, 0.1642, 0.0547], ["Ga", 0.8349, 0.5023, 0.0557], ["Ga", 0.0013, 0.8337, 0.0553], ["Ga", 1.0, 0.3322, 0.0547], ["N", 0.0, 0.5, 0.0682], ["N", 0.1667, 0.8333, 0.0682], ["N", 0.0, 0.0, 0.0682], ["N", 0.1667, 0.3333, 0.0682], ["N", 0.3333, 0.6667, 0.0682], ["N", 0.3333, 0.1667, 0.0682], ["N", 0.5, 0.5, 0.0682], ["N", 0.6667, 0.8333, 0.0682], ["N", 0.5, 0.0, 0.0682], ["N", 0.6667, 0.3333, 0.0682], ["N", 0.8333, 0.6667, 0.0682], ["N", 0.8333, 0.1667, 0.0682], ["Ga", 0.0, 0.5, 0.1094], ["Ga", 0.1667, 0.8333, 0.1094], ["Ga", 0.0, 0.0, 0.1094], ["Ga", 0.1667, 0.3333, 0.1094], ["Ga", 0.3333, 0.6667, 0.1094], ["Ga", 0.3333, 0.1667, 0.1094], ["Ga", 0.5, 0.5, 0.1094], ["Ga", 0.6667, 0.8333, 0.1094], ["Ga", 0.5, 0.0, 0.1094], ["Ga", 0.6667, 0.3333, 0.1094], ["Ga", 0.8333, 0.6667, 0.1094], ["Ga", 0.8333, 0.1667, 0.1094], ["N", 0.1667, 0.6667, 0.1229], ["N", 0.3333, 1.0, 0.1229], ["N", 0.1667, 0.1667, 0.1229], ["N", 0.3333, 0.5, 0.1229], ["N", 0.5, 0.8333, 0.1229], ["N", 0.5, 0.3333, 0.1229], ["N", 0.6667, 0.6667, 0.1229], ["N", 0.8333, 1.0, 0.1229], ["N", 0.6667, 0.1667, 0.1229], ["N", 0.8333, 0.5, 0.1229], ["N", 0.0, 0.8333, 0.1229], ["N", 1.0, 0.3333, 0.1229], ["Ga", 0.1667, 0.6667, 0.1641], ["Ga", 0.3333, 1.0, 0.1641], ["Ga", 0.1667, 0.1667, 0.1641], ["Ga", 0.3333, 0.5, 0.1641], ["Ga", 0.5, 0.8333, 0.1641], ["Ga", 0.5, 0.3333, 0.1641], ["Ga", 0.6667, 0.6667, 0.1641], ["Ga", 0.8333, 1.0, 0.1641], ["Ga", 0.6667, 0.1667, 0.1641], ["Ga", 0.8333, 0.5, 0.1641], ["Ga", 0.0, 0.8333, 0.1641], ["Ga", 1.0, 0.3333, 0.1641], ["N", 0.0, 0.5, 0.1776], ["N", 0.1667, 0.8333, 0.1776], ["N", 0.0, 0.0, 0.1776], ["N", 0.1667, 0.3333, 0.1776], ["N", 0.3333, 0.6667, 0.1776], ["N", 0.3333, 0.1667, 0.1776], ["N", 0.5, 0.5, 0.1776], ["N", 0.6667, 0.8333, 0.1776], ["N", 0.5, 0.0, 0.1776], ["N", 0.6667, 0.3333, 0.1776], ["N", 0.8333, 0.6667, 0.1776], ["N", 0.8333, 0.1667, 0.1776], ["Ga", 0.0, 0.5, 0.2189], ["Ga", 0.1667, 0.8333, 0.2189], ["Ga", 0.0, 0.0, 0.2189], ["Ga", 0.1667, 0.3333, 0.2189], ["Ga", 0.3333, 0.6667, 0.2189], ["Ga", 0.3333, 0.1667, 0.2189], ["Ga", 0.5, 0.5, 0.2189], ["Ga", 0.6667, 0.8333, 0.2189], ["Ga", 0.5, 0.0, 0.2189], ["Ga", 0.6667, 0.3333, 0.2189], ["Ga", 0.8333, 0.6667, 0.2189], ["Ga", 0.8333, 0.1667, 0.2189], ["N", 0.1667, 0.6667, 0.2323], ["N", 0.3333, 1.0, 0.2323], ["N", 0.1667, 0.1667, 0.2323], ["N", 0.3333, 0.5, 0.2323], ["N", 0.5, 0.8333, 0.2323], ["N", 0.5, 0.3333, 0.2323], ["N", 0.6667, 0.6667, 0.2323], ["N", 0.8333, 1.0, 0.2323], ["N", 0.6667, 0.1667, 0.2323], ["N", 0.8333, 0.5, 0.2323], ["N", 0.0, 0.8333, 0.2323], ["N", 1.0, 0.3333, 0.2323], ["H", 0.3333, 1.0, 0.2538], ["H", 0.1667, 0.1667, 0.2538], ["H", 0.3333, 0.5, 0.2538], ["H", 0.5, 0.8333, 0.2538], ["H", 0.6667, 0.6667, 0.2538], ["H", 0.6667, 0.1667, 0.2538], ["H", 0.8333, 0.5, 0.2538], ["H", 0.0, 0.8333, 0.2538], ["H", 1.0, 0.3333, 0.2538], ["N", 0.7765, 0.6652, 0.822], ["N", 0.4267, 0.8101, 0.9135], ["Si", 0.4295, 0.4918, 0.8935], ["Si", 0.6667, 0.1612, 0.7849], ["N", 0.5409, 0.5389, 0.866], ["Al", 0.4133, 0.647, 0.7356], ["O", 0.956, 0.4267, 0.9658], ["Si", 0.6715, 0.9002, 0.6678], ["N", 0.4548, 0.9191, 0.8525], ["O", 0.6494, 0.2045, 0.7185], ["Si", 0.2789, 0.1833, 0.7545], ["N", 0.8567, 0.6936, 0.6283], ["Si", 0.5598, 0.8628, 0.8408], ["O", 0.9952, 0.0269, 0.6261], ["N", 0.6976, 0.2414, 0.8182], ["N", 0.2597, 0.8153, 0.6752], ["N", 0.0431, 0.9905, 0.8701], ["Si", 0.6428, 0.8693, 0.7784], ["N", 0.5675, 0.5091, 0.9623], ["N", 0.3994, 0.3584, 0.9171], ["N", 0.9582, 0.2679, 0.8116], ["N", 0.7619, 0.4534, 0.856], ["N", 0.3592, 0.6315, 0.9566], ["N", 0.4572, 0.5117, 0.6368], ["Si", 0.0139, 0.0951, 0.8918], ["Si", 0.5152, 0.3634, 0.9423], ["Al", 0.3222, 0.2145, 0.8172], ["Si", 0.9463, 0.5222, 0.8499], ["Si", 0.7747, 0.8117, 0.8101], ["Al", 0.9439, 0.9056, 0.7585], ["O", 0.6193, 0.8201, 0.6353], ["Si", 0.0762, 0.0399, 0.8342], ["Si", 0.0586, 0.2903, 0.8403], ["Si", 0.0011, 0.1631, 0.6402], ["N", 0.1984, 0.0131, 0.8167], ["Si", 0.8974, 0.103, 0.7966], ["N", 0.1919, 0.252, 0.7346], ["Si", 0.8175, 0.4846, 0.6868], ["Si", 0.2621, 0.2569, 0.9381], ["Si", 0.1666, 0.9113, 0.7871], ["N", 0.958, 0.6758, 0.6743], ["N", 0.8715, 0.9564, 0.9095], ["N", 0.9572, 0.986, 0.7231], ["N", 0.5019, 0.8093, 0.7574], ["N", 0.1555, 0.3108, 0.6315], ["Si", 0.1597, 0.7077, 0.744], ["Si", 0.3446, 0.0301, 0.9484], ["O", 0.4846, 0.2866, 0.8335], ["O", 0.0275, 0.6655, 0.8692], ["N", 0.8043, 0.8458, 0.6742], ["Si", 0.9291, 0.8521, 0.891], ["Si", 0.4216, 0.9129, 0.7567], ["N", 0.6166, 0.0535, 0.9108], ["Al", 0.5169, 0.3968, 0.6573], ["Si", 0.7672, 0.2203, 0.6507], ["Si", 0.4823, 0.1324, 0.6431], ["N", 0.6462, 0.2561, 0.6327], ["O", 0.5076, 0.0654, 0.7733], ["O", 0.3031, 0.534, 0.6717], ["N", 0.472, 0.997, 0.9615], ["Al", 0.5353, 0.6542, 0.9493], ["O", 0.8884, 0.5157, 0.9149], ["Si", 0.785, 0.2028, 0.7034], ["Si", 0.4334, 0.6645, 0.6525], ["N", 0.6096, 0.8046, 0.8135], ["Si", 0.0303, 0.2448, 0.9425], ["O", 0.5763, 0.2106, 0.8753], ["N", 0.7131, 0.0741, 0.6745], ["N", 0.2541, 0.8296, 0.7707], ["O", 0.0286, 0.5608, 0.7542], ["Si", 0.988, 0.665, 0.6378], ["Si", 0.3026, 0.8208, 0.6407], ["Si", 0.3018, 0.6471, 0.9233], ["N", 0.2774, 0.5084, 0.8983], ["N", 0.2776, 0.6829, 0.724], ["N", 0.1376, 0.6312, 0.9229], ["N", 0.4216, 0.9618, 0.7216], ["N", 0.0506, 0.4471, 0.8571], ["N", 0.3607, 0.2028, 0.9595], ["Si", 0.0086, 0.1564, 0.7346], ["N", 0.6518, 0.8615, 0.955], ["Si", 0.4824, 0.1361, 0.7132], ["Al", 0.6446, 0.7208, 0.8836], ["N", 0.8818, 0.1322, 0.9582], ["Si", 0.5534, 0.1655, 0.9071], ["Si", 0.7108, 0.5774, 0.8544], ["N", 0.7979, 0.7092, 0.8783], ["Si", 0.8796, 0.6377, 0.7977], ["O", 0.1469, 0.7988, 0.627], ["N", 0.932, 0.911, 0.9635], ["O", 0.5405, 0.6347, 0.9134], ["Si", 0.8019, 0.6941, 0.6621], ["Si", 0.2845, 0.1325, 0.6686], ["Si", 0.9893, 0.4878, 0.935], ["N", 0.8679, 0.1884, 0.6287], ["O", 0.1756, 0.0165, 0.76], ["N", 0.3278, 0.3082, 0.6783], ["N", 0.9098, 0.2178, 0.7236], ["N", 0.3304, 0.6922, 0.6294], ["N", 0.3616, 0.1873, 0.6339], ["O", 0.8202, 0.489, 0.7203], ["N", 0.025, 0.2343, 0.8756], ["O", 0.7892, 0.5457, 0.7708], ["Si", 0.1049, 0.4035, 0.8872], ["Si", 0.1185, 0.8206, 0.6889], ["O", 0.9902, 0.1033, 0.7693], ["Si", 0.286, 0.404, 0.6534], ["N", 0.108, 0.1737, 0.9222], ["O", 0.351, 0.2659, 0.7824], ["O", 0.61, 0.2993, 0.9304], ["N", 0.7304, 0.0482, 0.7847], ["Si", 0.0245, 0.6676, 0.9031], ["N", 0.1671, 0.2248, 0.8321], ["O", 0.4275, 0.5056, 0.724], ["O", 0.9848, 0.5261, 0.6279], ["O", 0.181, 0.3235, 0.9616], ["O", 0.0034, 0.131, 0.6737], ["N", 0.8284, 0.341, 0.6777], ["O", 0.9403, 0.6752, 0.9666], ["N", 0.4415, 0.1385, 0.678], ["N", 0.0174, 0.8075, 0.915], ["O", 0.0161, 0.36, 0.9208], ["N", 0.6367, 0.8656, 0.8716], ["Si", 0.6232, 0.2899, 0.8444], ["N", 0.4035, 0.2255, 0.7276], ["O", 0.3819, 0.0701, 0.9153], ["O", 0.1002, 0.7833, 0.7219], ["Si", 0.3424, 0.3402, 0.7155], ["N", 0.188, 0.9108, 0.9619], ["N", 0.7652, 0.8222, 0.7737], ["N", 0.4379, 0.9747, 0.6295], ["Si", 0.0178, 0.8279, 0.9505], ["Si", 0.3739, 0.817, 0.7002], ["Si", 0.523, 0.9164, 0.885], ["Si", 0.9687, 0.9814, 0.6883], ["Si", 0.8564, 0.4694, 0.7524], ["N", 0.1279, 0.9786, 0.6789], ["N", 0.9445, 0.533, 0.8137], ["N", 0.6905, 0.5181, 0.6725], ["N", 0.9942, 0.796, 0.7832], ["Si", 0.834, 0.9632, 0.9447], ["N", 0.9089, 0.983, 0.8196], ["Si", 0.5413, 0.9304, 0.9378], ["N", 0.8018, 0.3173, 0.7704], ["N", 0.5015, 0.7879, 0.6816], ["Si", 0.8666, 0.3573, 0.8044]]}, "definitions": "The barrier for holes is the channel's valence edge less the insulator's, and that for electrons is the insulator's conduction edge less the channel's. By our own rule, the glass's valence edge passes over one filled level for every 20 anions, which in oxides usually puts it 0.2 to 0.7 eV under the highest, and with nitrogen can put it further. Its conduction edge passes over up to as many empty levels that are spread over fewer than ten atoms.", "run_times": ["r²SCAN and HSE06 on the channel's crystal (4 atoms): 11 s on 16 vCPUs (Intel Xeon).", "melt, quench and vibrations of the glass with PET-MAD, 6 runs (127 atoms): 2,326 to 2,972 s each on 4 vCPUs (AMD EPYC).", "r²SCAN relaxation of the glass in the DFT code, 6 runs (127 atoms): 97 to 188 s each on 16 vCPUs (AMD EPYC, Intel Xeon).", "levels of the glass in the DFT code, once with HSE06 and twice with dielectric-dependent PBE0, 6 runs (127 atoms): 137 to 743 s each on 16 vCPUs (AMD EPYC, Intel Xeon).", "melt and quench of the insulator on the channel with PET-MAD, 10 runs (314 atoms): 1,447 to 2,770 s each on 16 vCPUs (AMD EPYC).", "r²SCAN relaxation of the stack in the DFT code, 10 runs (404 atoms): 305 to 1,534 s each on 16 vCPUs (AMD EPYC, Intel Xeon)."]}